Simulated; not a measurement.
{"formula": "V2O4F", "space_group": "Cc", "property": "phonon spectrum", "method": {"name": "harmonic phonons by finite displacements in r²SCAN+U", "program": "The DFT code for the forces and phonopy 4.13 for the interpolation, with our own scripts for the force constants and sums", "known_error": "In our tests of r²SCAN on magnetic insulators, mostly with a U, the highest optical frequency at Γ, without any longitudinal shift, was typically 1% from the measured one and at worst 35% (17 crystals), and the entropy, which lacks the spins' part, up to 22% too low (4)."}, "notes": ["The force constants are from frozen waves at 8 distinct wavevectors, on a superlattice that is at least 11 Å across.", "Its magnetic state has less symmetry than its space group, as has any distortion that comes with it, which can split modes, and where it makes two kinds of one named point, the softer is listed.", "The LO–TO splitting is from Born charges and ε∞ found by perturbation theory with PBEsol+U, on the crystal as relaxed in PBEsol+U, with a U of 2.4 eV on V, so the longitudinal modes and the highest frequency are less sure than the rest.", "The sums over the modes are given whether or not the crystal survives to each temperature, and leave out anharmonicity, thermal expansion and the spins' part.", "An instability between the calculated wavevectors could be missed, as could a weak one to a uniform strain.", "The Debye temperature is that of a Debye spectrum with the same mean frequency, and can lie far from the usual one, which rests on the sound waves.", "A negative frequency is an imaginary one.", "Wavevectors q are in the reciprocal axes of the conventional cell. After ≡ comes the shortest equivalent one.", "The remaining notes are on the crystal's structure and ground state.", "r²SCAN+U can choose the wrong magnetic order, or give one to a crystal that really has none.", "A U can give moments to a compound with one d electron that really has none, as it does the metal SrVO₃, and VO₂, whose ions really pair."], "caution": "Some of these results are doubtful; see the notes after them.", "structure": {"cell": {"a": 6.966, "b": 8.7, "c": 7.202, "beta": 114.46}, "sites": [["V", "4a", 0, 0.0245, 0], ["V", "4a", 0.004, 0.3373, 0.728], ["O", "4a", 0.0051, 0.0544, 0.2252], ["O", "4a", 0.2085, 0.4473, 0.8687], ["O", "4a", 0.3005, 0.0581, 0.0699], ["O", "4a", 0.4285, 0.2789, 0.3713], ["F", "4a", 0.0853, 0.2072, 0.5765]], "relaxed_in": "r²SCAN+U (U = 1 eV on V)", "starting_structure": "a calculated one from the Alexandria database"}, "values": {"has_imaginary_modes": null, "highest_frequency_cm-1": 1031, "optical_frequencies_at_gamma_cm-1": [5, 93, 94, 126, 128, 177, 182, 198, 205, 221, 238, 239, 254, 257, 276, 279, 299, 305, 323, 325, 334, 343, 354, 363, 388, 401, 424, 442, 471, 610, 612, 804, 838, 848, 859, 887, 929, 932, 1031], "frequencies_at_zone_boundary_cm-1": {"q = (1/2, 1/2, 1/2)": [18, 62, 73, 101, 125, 139, 149, 153, 168, 171, 188, 192, 219, 230, 235, 246, 266, 281, 288, 294, 314, 315, 330, 335, 345, 350, 355, 395, 405, 411, 453, 482, 612, 627, 834, 848, 866, 873, 921, 927, 998, 1017], "q = (1/2, 1/2, 0)": [47, 57, 75, 95, 124, 132, 141, 148, 166, 179, 185, 203, 211, 228, 238, 249, 252, 263, 286, 292, 318, 319, 328, 336, 341, 356, 370, 378, 400, 440, 460, 475, 613, 625, 807, 844, 856, 861, 922, 928, 1000, 1024], "q = (1, 0, 0) ≡ (0, 1, 0)": [53, 96, 109, 125, 127, 140, 151, 168, 170, 183, 191, 193, 209, 220, 238, 246, 249, 260, 273, 289, 302, 304, 315, 335, 350, 364, 373, 399, 403, 420, 458, 463, 614, 626, 811, 843, 876, 885, 915, 927, 979, 1026], "q = (0, 0, 1/2)": [57, 57, 72, 72, 112, 113, 126, 126, 169, 169, 192, 192, 227, 227, 243, 244, 286, 286, 296, 296, 314, 314, 338, 338, 346, 347, 380, 380, 412, 412, 457, 458, 616, 616, 841, 841, 870, 870, 928, 928, 1020, 1020], "q = (1, 0, 1/2) ≡ (0, 1, 1/2)": [82, 82, 113, 113, 144, 144, 149, 149, 178, 178, 193, 193, 215, 215, 246, 246, 256, 257, 286, 286, 317, 317, 328, 328, 347, 347, 379, 380, 398, 398, 462, 463, 623, 624, 843, 843, 873, 873, 922, 922, 1007, 1008]}, "dispersion_cm-1": {"(ζ, 0, 0)": {"ζ = 0": [0, 0, 0, 5, 93, 94, 126, 128, 177, 182, 198, 205, 221, 238, 239, 254, 260, 276, 280, 299, 322, 323, 325, 343, 349, 354, 385, 389, 424, 428, 465, 475, 612, 613, 805, 838, 848, 887, 928, 930, 998, 1031], "ζ = 1/2*": [50, 73, 97, 100, 120, 127, 131, 145, 161, 183, 183, 188, 213, 232, 234, 239, 256, 276, 286, 310, 317, 320, 323, 339, 342, 362, 365, 377, 408, 423, 457, 480, 611, 623, 809, 848, 856, 861, 917, 934, 1003, 1021], "ζ = 1": [53, 96, 109, 125, 127, 140, 151, 168, 170, 183, 191, 193, 209, 220, 238, 246, 249, 260, 273, 289, 302, 304, 315, 335, 350, 364, 373, 399, 403, 420, 458, 463, 614, 626, 811, 843, 876, 885, 915, 927, 979, 1026]}, "(0, ζ, 0)": {"ζ = 0": [0, 0, 0, 8, 93, 94, 126, 129, 177, 183, 198, 205, 221, 238, 240, 257, 261, 279, 281, 300, 305, 323, 332, 334, 345, 363, 371, 401, 402, 441, 445, 494, 610, 626, 804, 848, 859, 886, 924, 932, 956, 1031], "ζ = 1/2*": [-33, 53, 72, 86, 113, 129, 139, 162, 170, 175, 187, 200, 220, 232, 235, 249, 261, 273, 276, 294, 309, 314, 320, 337, 351, 357, 373, 396, 402, 431, 449, 481, 611, 626, 810, 841, 869, 884, 921, 932, 967, 1029], "ζ = 1": [53, 96, 109, 125, 127, 140, 151, 168, 170, 183, 191, 193, 209, 220, 238, 246, 249, 260, 273, 289, 302, 304, 315, 335, 350, 364, 373, 399, 403, 420, 458, 463, 614, 626, 811, 843, 876, 885, 915, 927, 979, 1026]}, "(0, 0, ζ)": {"ζ = 0": [0, 0, 0, 5, 93, 95, 126, 128, 181, 182, 200, 205, 225, 239, 243, 255, 261, 276, 280, 299, 319, 325, 328, 341, 343, 354, 364, 388, 402, 424, 457, 471, 612, 618, 838, 845, 848, 887, 927, 929, 996, 1031], "ζ = 1/4*": [34, 40, 47, 75, 92, 107, 123, 126, 172, 176, 194, 202, 224, 229, 244, 253, 268, 282, 286, 300, 316, 321, 335, 340, 345, 350, 369, 386, 404, 421, 456, 465, 614, 618, 839, 843, 857, 882, 925, 930, 1006, 1028], "ζ = 1/2": [57, 57, 72, 72, 112, 113, 126, 126, 169, 169, 192, 192, 227, 227, 243, 244, 286, 286, 296, 296, 314, 314, 338, 338, 346, 347, 380, 380, 412, 412, 457, 458, 616, 616, 841, 841, 870, 870, 928, 928, 1020, 1020]}}, "density_of_states": {"bin_width_cm-1": 100, "percent_of_modes": [8, 20, 19, 20, 9, 0, 5, 0, 10, 6, 3]}, "mean_frequency_cm-1": 396, "mean_frequency_by_element_cm-1": {"V": 363, "O": 433, "F": 310}, "debye_temperature_of_the_mean_frequency_K": 759, "widest_gap_cm-1": 175, "branch_groups": [{"branches": 32, "range_cm-1": [0, 494], "kinetic_energy_percent": {"O": 56, "V": 30, "F": 15}}, {"branches": 2, "range_cm-1": [610, 629], "kinetic_energy_percent": {"F": 62, "V": 33}}, {"branches": 4, "range_cm-1": [804, 887], "kinetic_energy_percent": {"O": 69, "V": 31}}, {"branches": 2, "range_cm-1": [913, 934], "kinetic_energy_percent": {"O": 91}}, {"branches": 2, "range_cm-1": [956, 1031], "kinetic_energy_percent": {"O": 77, "V": 22}}], "zero_point_energy_meV_per_atom": 73.6, "vibrational_free_energy_meV_per_atom": {"50 K": 73, "100 K": 72, "200 K": 62, "298 K": 45, "600 K": -41, "1000 K": -210}, "vibrational_entropy_J_per_K_mol_atoms": {"50 K": 1.6, "100 K": 5.3, "200 K": 13.2, "298 K": 19.8, "600 K": 34.3, "1000 K": 46.2}, "isochoric_heat_capacity_J_per_K_mol_atoms": {"50 K": 3.0, "100 K": 8.1, "200 K": 14.8, "298 K": 18.3, "600 K": 22.6, "1000 K": 24.0}, "isochoric_specific_heat_at_298_K_J_per_g_K": 0.692, "mean_on_site_force_constant_N_per_m": {"V": 612, "O": 262, "F": 146}, "rms_displacement_along_one_axis_at_298_K_Å": null, "rms_displacement_along_one_axis_at_0_K_Å": null, "rms_displacement_by_axis_at_298_K_Å": null}, "ground_state": {"method": "r²SCAN+U", "program": "dft", "energy_above_hull_meV_per_atom": 61, "magnetic_order": "antiferromagnetic"}, "notes_on_the_results": {"notes": ["No mode is imaginary at the wavevectors that were calculated. Between them the interpolation dips to 40i cm⁻¹ in a few modes, which is probably its own error. Calculated directly at q = (0, 2/5, 0), where it gave 40i, the lowest mode is 30 cm⁻¹.", "The mode of 5 cm⁻¹ at Γ is within the calculation's noise of zero, and so might be imaginary.", "The optical frequencies at Γ are without the shift of the longitudinal modes, which takes none above the highest.", "The zone's boundary is listed only where a wave doubles the cell. The softest mode there has 63% of its kinetic energy on O, 18% on F and 18% on V. O moves furthest.", "The displacements are unsettled and may be far off, and the sums at 50 to 200 K are less sure than the rest, since they rest on the longest waves, which the interpolation makes too soft.", "The forces are those of its calculated antiferromagnetic order at 0 K.", "The dispersion's lines are in the reciprocal axes of the conventional cell, and run from Γ up to the wave that doubles the primitive cell. A point with * is interpolated, which is least sure for the lowest branches, and can make a real mode imaginary. At ζ = 0 the longitudinal modes have their shift for that direction. The moments make some equivalent directions unlike. Each line is only one of those, and its indices don't say which. Here the interpolation may well make the lowest modes too soft."]}, "run_times": {"this_property": ["r²SCAN+U single point, 422 runs (spin-polarised): from 21 s (28 atoms, 72 k-points) to 5.0 min (140 atoms, 18 k-points) on 16 vCPUs, summing to 8.5 h.", "PBEsol+U single point, 3 runs (28 atoms, spin-polarised): from 9 s (24 k-points) to 58 s (120 k-points) on 16 vCPUs (AMD EPYC), summing to 77 s.", "PBEsol+U search for the lowest filling of the orbitals (28 atoms, 8 k-points, spin-polarised, light settings): 23 s on 4 vCPUs (AMD EPYC).", "PBEsol+U relaxation (28 atoms, 24 k-points, spin-polarised, 15 steps): 36 s on 16 vCPUs (AMD EPYC).", "PBEsol+U single point with band energies, 3 runs (28 atoms, 120 k-points, spin-polarised): from 45 s (bands at 15 k-points) to 96 s (bands at 111 k-points) on 16 vCPUs (AMD EPYC), summing to 3.2 min.", "PBEsol+U DFPT permittivity and Born charges with their ground state (28 atoms, 72 k-points, further k-points of its own for the field's response, spin-polarised): 3.5 min on 16 vCPUs (AMD EPYC).", "phonopy, phonon spectrum and thermal properties from given force constants (14 atoms): 7 s on 4 vCPUs (AMD EPYC).", "phonopy, phonon density of states from given force constants (14 atoms): 4 s on 4 vCPUs (AMD EPYC).", "phonopy, phonon dispersion from given force constants (14 atoms): 2 s on 4 vCPUs (AMD EPYC).", "Together these used 139 vCPU-hours."]}}